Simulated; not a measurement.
{"formula": "Y3Au3Zn8", "space_group": "C2/m", "property": "relaxed structure and formation energy", "method": {"name": "r²SCAN", "program": "our DFT code", "known_error": "On alloys and other crystals with few anions or none in our tests, it missed measured formation enthalpies by 0.05 eV per atom and volumes by 1.5% on average. Its competing phases and elements may have used any of our builds. Put on one zero, their energies agreed within 0.13 meV per atom in nine of ten, but about one magnetic run in fifty ended in another state."}, "notes": ["A learned potential took the relaxation's first steps, and DFT finished it. No distortion of lower symmetry was looked for, except any that an order of spins or orbitals brings, so the crystal may be unstable against one.", "The values with spin–orbit coupling rest on a further run, with no atom moved. All the others leave it out. In our tests on six compounds, our DFT code and VASP differed by 0.01 eV per atom on average in the coupling's effect on the formation energy.", "The hull is built from a list of measured and predicted phases of these elements, in the same method. Most of those were relaxed by a learned potential and then loosely by DFT, which in a few left the potential's cell as it was.", "In our tests the cohesive energies of 22 transition metals missed by 0.4 eV per atom on average, and a compound carries its elements' errors in proportion.", "The states at the Fermi level are averaged over about 0.1 eV.", "A label such as Y1 counts that element's sites, in the structure's order.", "The formation energy is relative to hcp Y (ferromagnetic in r²SCAN, unlike the real metal; the moments lower that metal by about 40 meV per Y atom), fcc Au and hcp Zn.", "Our list of phases has no other structure of this formula, so none was compared."], "values": {"formation_energy_eV_per_atom": -0.533, "energy_above_hull_meV_per_atom": 4, "cohesive_energy_eV_per_atom": 2.99, "band_gap_eV": 0.0, "states_at_fermi_level_per_eV_per_atom": 0.46, "unenhanced_sommerfeld_coefficient_mJ_per_K2_per_mol_of_atoms": 1.08, "density_g_per_cm3": 9.05, "volume_Å3_per_atom": 18.09, "magnetic_order": "none", "formation_energy_with_spin_orbit_eV_per_atom": -0.549, "band_gap_with_spin_orbit_eV": 0.0, "states_at_fermi_level_with_spin_orbit_per_eV_per_atom": 0.45, "dimensions_of_bonding": 3, "is_polar": false, "nearest_neighbours_Å": {"Zn–Zn": 2.49, "Au–Zn": 2.58, "Y–Zn": 3.02}, "neighbours": {"Y1": "12 Zn at 3.11 to 3.58 Å and 4 Au at 3.19 Å", "Y2": "11 Zn at 3.02 to 3.42 Å and 5 Au (2 at 3.12, 1 at 3.39 and 2 at 3.40 Å)", "Au1": "8 Zn (4 at 2.64 and 4 at 2.75 Å) and 4 Y at 3.40 Å", "Au2": "5 Zn at 2.58 to 2.71 Å and 5 Y (2 at 3.12, 2 at 3.19 and 1 at 3.39 Å)", "Zn1": "5 Zn (2 at 2.49, 1 at 2.69 and 2 at 2.79 Å), 1 Au at 2.64 Å and 4 Y (2 at 3.07, 1 at 3.11 and 1 at 3.17 Å)", "Zn2": "4 Au (2 at 2.59, 1 at 2.64 and 1 at 2.71 Å), 2 Zn at 2.82 Å and 4 Y (2 at 3.03, 1 at 3.13 and 1 at 3.42 Å)", "Zn3": "4 Zn (2 at 2.49, 1 at 2.54 and 1 at 2.69 Å), 1 Au at 2.58 Å and 5 Y (2 at 3.02, 1 at 3.22 and 2 at 3.32 Å)", "Zn4": "5 Zn (1 at 2.54, 2 at 2.79 and 2 at 2.82 Å), 3 Au (1 at 2.63 and 2 at 2.75 Å) and 4 Y (1 at 3.11, 1 at 3.13 and 2 at 3.58 Å) [1 more Zn at 3.39 Å]"}, "shortest_distances_of_other_pairs_Å": {"Au–Au": 3.79, "Y–Y": 3.82}, "lowest_mixture_of_other_formulas": [{"formula": "Y3Au4Zn7", "space_group": "C2/m", "share_of_atoms": 0.435, "formation_energy_eV_per_atom": -0.577, "structure_is_from": "Alexandria"}, {"formula": "Y2Zn17", "space_group": "R-3m", "share_of_atoms": 0.295, "formation_energy_eV_per_atom": -0.283, "structure_is_from": "the Materials Project"}, {"formula": "YAuZn", "space_group": "Pnma", "share_of_atoms": 0.27, "formation_energy_eV_per_atom": -0.749, "structure_is_by_analogy": true}], "energy_above_that_mixture_meV_per_atom": 4}, "structure": {"cell": {"a": 15.551, "b": 4.331, "c": 9.087, "beta": 124.17}, "sites": [["Y", "2a", 0, 0, 0], ["Y", "4i", 0.2966, 0, 0.3027], ["Au", "2c", 0, 0, 0.5], ["Au", "4i", 0.3431, 0, 0.98], ["Zn", "4i", 0.1361, 0, 0.4134], ["Zn", "4i", 0.1377, 0, 0.8483], ["Zn", "4i", 0.3369, 0, 0.6907], ["Zn", "4i", 0.4983, 0, 0.6851]], "relaxed_in": "r²SCAN", "before_relaxation": {"source": "a calculated one from the Alexandria database", "space_group": "C2/m", "cell": {"a": 15.802, "b": 4.323, "c": 9.299, "beta": 124.57}, "sites": [["Y", "2a", 0, 0, 0], ["Y", "4i", 0.2976, 0, 0.3033], ["Au", "2c", 0, 0, 0.5], ["Au", "4i", 0.3431, 0, 0.9763], ["Zn", "4i", 0.1351, 0, 0.4134], ["Zn", "4i", 0.1368, 0, 0.8477], ["Zn", "4i", 0.3349, 0, 0.6884], ["Zn", "4i", 0.498, 0, 0.6879]]}}, "notes_on_the_results": {"notes": ["The relaxed crystal is itself among the listed phases, one from Alexandria.", "No lower state came from starting with parallel or opposed spins."]}, "run_times": {"relaxation_and_ground_state": ["The learned potential PET-MAD, first guess at the structure, which DFT may not use (14 atoms): 10 s on 4 vCPUs (AMD EPYC).", "Our DFT code, r²SCAN single point, 4 runs (14 atoms): from 20 s (135 k-points, light settings) to 21 s (144 k-points, light settings) on 4 vCPUs (AMD EPYC), summing to 83 s.", "Our DFT code, r²SCAN single point, 9 runs: from 10 s (14 atoms, 135 k-points, spin-polarised, light settings) to 42 s (28 atoms, 72 k-points, spin-polarised, light settings) on 16 vCPUs, summing to 3.1 min.", "Our DFT code, r²SCAN relaxation, 2 runs (14 atoms): 18 s (144 k-points, 6 steps) and 29 s (400 k-points, 4 steps) on 16 vCPUs (AMD EPYC).", "Our DFT code, r²SCAN single point with band energies (14 atoms, 189 k-points, bands at 270 k-points): 24 s on 16 vCPUs (AMD EPYC).", "Our DFT code, r²SCAN single point with density of states (14 atoms, 108 k-points, 864-point k-mesh for the density of states): 28 s on 16 vCPUs (AMD EPYC).", "Our DFT code, r²SCAN+SOC single point with density of states (14 atoms, 108 k-points, 864-point k-mesh for the density of states): 82 s on 16 vCPUs (AMD EPYC).", "Together these used 1.7 vCPU-hours."]}}